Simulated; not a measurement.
{"material": "amorphous Y₀.₈Al₀.₂O₁.₅ on Si₃Ge", "family": "amorphous insulators on silicon, germanium and other cubic channels", "design": {"channel": "Si3Ge", "host": "Y", "guest": "Al", "share": 0.2, "nitrogen": 0}, "what": "one cell of amorphous Y₀.₈Al₀.₂O₁.₅", "formula": "Al8Y32O60", "method": "Quenched from the melt with the learned potential PET-MAD, which also gave the vibrations, and relaxed with its cell in r²SCAN (our DFT code). The gap with vibrations is from one snapshot, so its difference from the gap at rest is noisy. A gap is at Γ. It passes over one filled level for every 20 anions, and up to as many empty ones that are spread over fewer than ten atoms. The optical permittivity is from r²SCAN in VASP.", "check_against_measurements": {"summary": "This method failed its check, against internal photoemission from one group on 12 channels and photoemission from seven groups on silicon. Between channels, a change in the insulator's conduction edge over the channel's valence edge was 0.68 eV off (root mean square), where 0.5 was allowed and predicting no change gives 0.70. A change of insulator was 0.69 eV off for electrons, against 0.64, and 0.87 for holes, against 0.92. Without silica, both were about twice as far off as predicting no change. Against internal photoemission, the conduction edges of insulators other than silica lay 0.5 eV too low on silicon, on average, and 0.5 eV too high on germanium. Barriers for holes were 0.7 eV too high on average, and Al₂O₃'s and HfO₂'s on silicon 0.9 to 2.3 eV too high. Nine of the alloy channels weren't compared, SiGe among them. The channel's gap, which the barrier for electrons subtracts, is unchecked, as are the density, the permittivity and the bonds.", "properties": {}}, "caveats": ["By our own rule, a cell is partly crystallised if its cations' strongest Bragg peak is over half a perfect crystal's. Glassy ones have 0.15 to 0.4 of it, and some lie between.", "The hybrid's gaps of these glasses can miss those of real films by about 2 eV either way. Silica's is 9.9 eV against a measured 8.9 (Afanas'ev and Stesmans, 2000)."], "quench_ps": 13.8, "partly_crystallised": false, "density_g_cm3": 4.663, "optical_permittivity_zz": 3.584, "gap_ev": {"r2scan": 4.363, "hse06": 5.327, "dielectric_dependent_pbe0": 6.32, "dielectric_dependent_pbe0_with_vibrations": 6.011}, "cations": {"Al": {"anions_around": 4.125, "median_bond_angstrom": 1.774}, "Y": {"anions_around": 6.219, "median_bond_angstrom": 2.29}}, "largest_force_left_ev_angstrom": 0.021, "structure_from_learned_potential": {"lattice_angstrom": [[11.322, 0.0, 0.0], [0.0, 11.322, 0.0], [0.0, 0.0, 11.322]], "sites_fractional": [["O", 0.1488, 0.1874, 0.1765], ["Y", 0.4072, 0.2115, 0.86], ["Y", 0.996, 0.5893, 0.4234], ["O", 0.9021, 0.4962, 0.5954], ["Al", 0.2985, 0.7162, 0.7818], ["O", 0.9275, 0.6863, 0.799], ["Y", 0.5332, 0.8161, 0.6736], ["Al", 0.694, 0.8961, 0.1555], ["O", 0.0485, 0.5209, 0.9877], ["Y", 0.7259, 0.5833, 0.5177], ["Y", 0.1696, 0.1091, 0.3628], ["O", 0.1199, 0.7593, 0.4053], ["O", 0.1627, 0.705, 0.0935], ["O", 0.8009, 0.8867, 0.2737], ["O", 0.6083, 0.6276, 0.363], ["Y", 0.4544, 0.5171, 0.2971], ["O", 0.579, 0.603, 0.9085], ["O", 0.0893, 0.3007, 0.3816], ["Y", 0.1724, 0.961, 0.703], ["O", 0.0848, 0.0187, 0.5201], ["O", 0.7566, 0.9932, 0.0585], ["Y", 0.5308, 0.7951, 0.3261], ["O", 0.4265, 0.548, 0.1083], ["O", 0.4483, 0.3854, 0.9235], ["O", 0.8401, 0.9679, 0.5403], ["O", 0.4191, 0.319, 0.6922], ["O", 0.2077, 0.2917, 0.9221], ["O", 0.3377, 0.8964, 0.6015], ["O", 0.9612, 0.3564, 0.184], ["Y", 0.873, 0.3163, 0.3543], ["Y", 0.5151, 0.2968, 0.5275], ["Y", 0.0273, 0.7851, 0.9511], ["O", 0.4074, 0.6586, 0.6663], ["O", 0.8246, 0.5023, 0.3634], ["O", 0.3624, 0.8906, 0.076], ["O", 0.328, 0.6019, 0.8818], ["Y", 0.2681, 0.6914, 0.5166], ["O", 0.4393, 0.1406, 0.096], ["Y", 0.7697, 0.6283, 0.8993], ["Y", 0.7962, 0.6476, 0.2044], ["O", 0.4286, 0.8215, 0.847], ["O", 0.6349, 0.4301, 0.6076], ["O", 0.5717, 0.1107, 0.5966], ["Y", 0.6005, 0.1962, 0.1984], ["Al", 0.0838, 0.5748, 0.1299], ["O", 0.879, 0.724, 0.5026], ["Y", 0.1299, 0.1228, 0.9901], ["Y", 0.5999, 0.4352, 0.0362], ["Al", 0.6469, 0.076, 0.724], ["O", 0.5667, 0.9712, 0.22], ["Y", 0.0478, 0.5497, 0.7127], ["Y", 0.7549, 0.1341, 0.9375], ["O", 0.5737, 0.1217, 0.8519], ["Y", 0.2041, 0.8226, 0.2375], ["O", 0.307, 0.1815, 0.4849], ["O", 0.3927, 0.4349, 0.4566], ["Y", 0.8999, 0.3792, 0.9994], ["Y", 0.9663, 0.8819, 0.4198], ["O", 0.1063, 0.1534, 0.7434], ["O", 0.9858, 0.6281, 0.2351], ["O", 0.8541, 0.7458, 0.0357], ["O", 0.173, 0.7039, 0.6854], ["Y", 0.8035, 0.3559, 0.6917], ["Y", 0.7079, 0.055, 0.4336], ["O", 0.6815, 0.6886, 0.6797], ["O", 0.5498, 0.1624, 0.3823], ["Al", 0.1156, 0.2995, 0.7938], ["O", 0.8356, 0.2266, 0.5227], ["Y", 0.2788, 0.4625, 0.9985], ["Al", 0.1064, 0.3298, 0.2241], ["Y", 0.2335, 0.3609, 0.5314], ["Al", 0.326, 0.9118, 0.9243], ["Y", 0.4899, 0.4984, 0.7579], ["Y", 0.9425, 0.1009, 0.6377], ["O", 0.2864, 0.05, 0.8743], ["O", 0.7065, 0.2731, 0.05], ["O", 0.3311, 0.984, 0.2995], ["O", 0.0631, 0.9659, 0.2778], ["Y", 0.4646, 0.7059, 0.0129], ["O", 0.3593, 0.7125, 0.3309], ["O", 0.6807, 0.9262, 0.7395], ["Y", 0.9212, 0.0347, 0.1576], ["O", 0.5709, 0.8928, 0.4821], ["O", 0.7475, 0.4327, 0.8583], ["O", 0.6186, 0.7592, 0.1408], ["O", 0.7824, 0.1574, 0.7454], ["Al", 0.4193, 0.0079, 0.1676], ["O", 0.1846, 0.459, 0.1824], ["O", 0.7717, 0.5215, 0.0715], ["O", 0.9724, 0.3591, 0.8051], ["O", 0.5654, 0.381, 0.226], ["Y", 0.4219, 0.0288, 0.4831], ["O", 0.9399, 0.1733, 0.0017], ["O", 0.9852, 0.9323, 0.7461], ["Y", 0.8377, 0.8205, 0.6779], ["O", 0.7925, 0.1504, 0.2804], ["O", 0.0575, 0.9527, 0.0387], ["O", 0.209, 0.8297, 0.8627], ["O", 0.181, 0.4067, 0.7082], ["O", 0.1528, 0.5363, 0.5127]]}, "structure_after_r2scan": {"lattice_angstrom": [[10.881, -0.068, -0.225], [-0.068, 11.437, -0.038], [-0.225, -0.038, 11.511]], "sites_fractional": [["O", 0.1633, 0.2061, 0.2052], ["Y", 0.3952, 0.2135, 0.8261], ["Y", 0.0069, 0.5876, 0.4122], ["O", 0.9014, 0.4779, 0.5916], ["Al", 0.3067, 0.7203, 0.7757], ["O", 0.9401, 0.6933, 0.8031], ["Y", 0.5376, 0.8147, 0.6685], ["Al", 0.6919, 0.8957, 0.1571], ["O", 0.0722, 0.4885, 0.0194], ["Y", 0.7274, 0.5785, 0.5155], ["Y", 0.1652, 0.1156, 0.3804], ["O", 0.1224, 0.7587, 0.403], ["O", 0.1726, 0.7034, 0.0887], ["O", 0.8034, 0.8852, 0.2756], ["O", 0.5871, 0.6148, 0.375], ["Y", 0.4206, 0.5074, 0.2854], ["O", 0.5776, 0.6111, 0.9175], ["O", 0.0841, 0.3021, 0.4056], ["Y", 0.179, 0.9369, 0.694], ["O", 0.0892, 0.0077, 0.5289], ["O", 0.7555, 0.9893, 0.0586], ["Y", 0.5365, 0.7834, 0.325], ["O", 0.4136, 0.5364, 0.093], ["O", 0.4444, 0.3794, 0.904], ["O", 0.8396, 0.9623, 0.5409], ["O", 0.4042, 0.3303, 0.6746], ["O", 0.2004, 0.2724, 0.9151], ["O", 0.3497, 0.8884, 0.5917], ["O", 0.9659, 0.3627, 0.2092], ["Y", 0.8673, 0.3219, 0.3674], ["Y", 0.5004, 0.2937, 0.5082], ["Y", 0.0372, 0.7958, 0.9598], ["O", 0.4117, 0.6555, 0.6657], ["O", 0.8246, 0.5129, 0.3567], ["O", 0.3678, 0.8907, 0.0664], ["O", 0.3228, 0.6113, 0.8769], ["Y", 0.281, 0.693, 0.509], ["O", 0.4043, 0.1335, 0.1006], ["Y", 0.772, 0.62, 0.8884], ["Y", 0.8014, 0.6429, 0.1849], ["O", 0.434, 0.8252, 0.838], ["O", 0.6309, 0.4256, 0.589], ["O", 0.5702, 0.1108, 0.59], ["Y", 0.5913, 0.1981, 0.1912], ["Al", 0.1057, 0.5745, 0.1434], ["O", 0.9001, 0.7132, 0.5211], ["Y", 0.1744, 0.1251, 0.0321], ["Y", 0.5904, 0.4342, 0.0292], ["Al", 0.6455, 0.0759, 0.7191], ["O", 0.5669, 0.9717, 0.2192], ["Y", 0.0478, 0.5775, 0.6925], ["Y", 0.761, 0.1281, 0.9348], ["O", 0.5686, 0.1237, 0.8414], ["Y", 0.191, 0.8296, 0.2346], ["O", 0.3144, 0.1764, 0.4966], ["O", 0.3691, 0.4196, 0.4416], ["Y", 0.9105, 0.3636, 0.0258], ["Y", 0.9629, 0.8758, 0.4235], ["O", 0.1084, 0.2206, 0.6788], ["O", 0.9962, 0.6399, 0.2297], ["O", 0.8583, 0.7383, 0.0286], ["O", 0.178, 0.734, 0.6699], ["Y", 0.7949, 0.3487, 0.6907], ["Y", 0.7109, 0.0608, 0.4296], ["O", 0.6893, 0.6841, 0.6825], ["O", 0.5458, 0.1604, 0.3718], ["Al", 0.0959, 0.3126, 0.7993], ["O", 0.8228, 0.2152, 0.5189], ["Y", 0.2671, 0.4602, 0.9614], ["Al", 0.1176, 0.3427, 0.2574], ["Y", 0.2242, 0.3563, 0.5663], ["Al", 0.3336, 0.9157, 0.9165], ["Y", 0.5129, 0.4953, 0.7512], ["Y", 0.9479, 0.103, 0.6357], ["O", 0.2827, 0.0471, 0.8589], ["O", 0.7051, 0.2684, 0.0418], ["O", 0.3246, 0.9794, 0.2963], ["O", 0.0568, 0.9745, 0.2933], ["Y", 0.4488, 0.7018, 0.0141], ["O", 0.3532, 0.7119, 0.3194], ["O", 0.684, 0.9292, 0.7402], ["Y", 0.9232, 0.0421, 0.1653], ["O", 0.5765, 0.8877, 0.4781], ["O", 0.699, 0.4406, 0.8253], ["O", 0.62, 0.7549, 0.1463], ["O", 0.7867, 0.1544, 0.7456], ["Al", 0.4137, 0.0003, 0.1698], ["O", 0.1966, 0.4768, 0.2351], ["O", 0.7795, 0.5106, 0.055], ["O", 0.9455, 0.3462, 0.8319], ["O", 0.5539, 0.3782, 0.2158], ["Y", 0.4249, 0.0201, 0.4754], ["O", 0.9548, 0.165, 0.0206], ["O", 0.9901, 0.9483, 0.7541], ["Y", 0.8439, 0.8255, 0.6822], ["O", 0.7933, 0.1563, 0.2782], ["O", 0.0863, 0.9514, 0.0675], ["O", 0.2108, 0.8257, 0.8635], ["O", 0.17, 0.4419, 0.7564], ["O", 0.1571, 0.5398, 0.5297]]}, "run_times": ["r²SCAN and HSE06 on the channel's crystal in our DFT code (8 atoms): 120 s on 16 vCPUs (Intel Xeon).", "melt, quench and vibrations of the glass with PET-MAD, 6 runs (100 atoms): 1,628 to 1,835 s each on 4 vCPUs (AMD EPYC, Intel Xeon).", "r²SCAN relaxation of the glass in our DFT code, 6 runs (100 atoms): 88 to 340 s each on 16 vCPUs (AMD EPYC, Intel Xeon).", "levels of the glass in our DFT code, once with HSE06 and twice with dielectric-dependent PBE0, 6 runs (100 atoms): 212 to 380 s each on 16 vCPUs (AMD EPYC, Intel Xeon).", "melt and quench of the insulator on the channel with PET-MAD, 10 runs (219 atoms): 680 to 1,261 s each on 16 vCPUs (AMD EPYC, Intel Xeon).", "r²SCAN relaxation of the stack in our DFT code, 10 runs (219 atoms): 130 to 404 s each on 16 vCPUs (AMD EPYC, Intel Xeon)."]}